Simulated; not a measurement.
{"formula": "V5Fe6Zn", "space_group": "Immm", "property": "plasma frequency and Fermi velocity", "method": {"name": "r²SCAN", "program": "The DFT code and BoltzTraP2 26.3.1", "known_error": "In our tests on 28 metals, its plasma frequencies missed the measured ones by 13% in the median and were mostly too high, most of all in the magnets Fe and FeSn, at 1.7 and 2.6 times the measured."}, "notes": ["BoltzTraP2 interpolated the bands from 1634 irreducible k-points. The sums over the Fermi surface are at 300 K, without spin–orbit coupling. The plasma frequency is Drude's, unscreened. All electrons are taken to have one mean free path λ, which isn't calculated. Correlations that make electrons heavier are left out.", "These are the figures of the magnetic order that is given, and can change much with that order.", "The remaining notes are on the crystal's structure and ground state.", "r²SCAN puts the magnetic metals Cr, Fe and Co too low in energy beside many of their compounds, so one that has been made can seem unstable, most of all where that element is among its competing phases.", "r²SCAN can give a metal moments that are too large, or that the real one lacks, and can choose the wrong order."], "values": {"plasma_frequency_eV": 3.38, "rms_fermi_velocity_1e5_m_per_s": 2.49, "resistivity_times_mean_free_path_1e-16_ohm_m2": 11.9, "lowest_plasma_frequency_eV": 2.84, "highest_plasma_frequency_eV": 3.72, "resistivity_times_mean_free_path_along_best_axis_1e-16_ohm_m2": 10.3, "resistivity_times_mean_free_path_along_worst_axis_1e-16_ohm_m2": 15.5, "spin_polarisation_of_current_percent": 23}, "structure": {"cell": {"a": 4.149, "b": 5.888, "c": 12.461}, "sites": [["V", "2a", 0, 0, 0], ["V", "4i", 0, 0, 0.3388], ["V", "4j", 0.5, 0, 0.1682], ["Fe", "4h", 0, 0.2618, 0.5], ["Fe", "8l", 0, 0.2461, 0.1696], ["Zn", "2d", 0.5, 0, 0.5]], "relaxed_in": "r²SCAN", "starting_structure": "a calculated one from the Alexandria database"}, "ground_state": {"method": "r²SCAN", "program": "dft", "energy_above_hull_meV_per_atom": 83, "magnetic_order": "ferrimagnetic"}, "notes_on_the_results": {"notes": ["The plasma frequency is 3.72 eV along b, 3.50 along a and 2.84 along c, with a root mean square of 3.38.", "The resistivity times λ is 10.3 × 10⁻¹⁶ Ω m² along b, 11.1 along a and 15.5 along c, with a harmonic mean of 11.9.", "The mean plasma frequency is 2.65 eV for the majority spin and 2.09 eV for the minority spin, which add in squares. In these sums the two spins have 0.38 and 0.52 states per eV and atom, with root-mean-square velocities of 3.00 and 2.03 × 10⁵ m/s. With one relaxation time, the current's spin polarisation is 23%, in favour of the majority spin."]}, "run_times": {"this_property": ["r²SCAN single point with band energies, 11 runs (12 atoms, 560 k-points, spin-polarised): from 22 s (bands at 93 k-points) to 50 s (bands at 320 k-points) on 16 vCPUs (AMD EPYC), summing to 7.0 min.", "BoltzTraP2, band interpolation and Boltzmann transport, 4 runs (12 atoms): from 8 s (18 bands, 93 irreducible k-points) to 31 s (19 bands, 1,634 irreducible k-points) on 4 vCPUs (AMD EPYC), summing to 59 s.", "Together these used 1.9 vCPU-hours."]}}